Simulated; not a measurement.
{"material": "bilayer VAgP₂S₆", "family": "van der Waals bilayers", "design": {"layer": "VAgP2S6"}, "joint": "bilayer VAgP₂S₆", "method": "Two layers in vacuum, at 0 K, with their atoms and lattice relaxed in r²SCAN+rVV10 (PAW, 500 eV, and 700 eV for the lattice). They are also pressed up to 1.2 Å closer and relaxed again, and the lower minimum is kept. Stiffnesses are those between the layers' centres of mass, with each plane of atoms free to move as a whole, and that for shear is the mean of two directions. The parted layers keep the joint's lattice. Where a crystal has two unlike gaps that alternate, only one is calculated. What is given for one layer is the bottom one's, and the top one may differ. A gap under 0.05 eV is given as 0. None is given unless r²SCAN+rVV10's runs agree in each atom's moment and in the direct gap at the zone's centre, and HSE06 keeps the atoms' spins. The starting order of the spins was picked from collinear starts in one layer, in its own cell and three cells of twice the area, by single points in r²SCAN+rVV10. It needn't be the lowest, or the real crystal's. Another order replaces parallel spins, and a larger cell the layer's own, only if it is over 10 meV lower for each magnetic atom. No other spin state of the atoms, noncollinear order, order between the layers, stacking or charge-density wave is sought. The band gaps weren't checked against measurements.", "check_against_measurements": {"summary": "Against the shear modes of few-layer graphene, hBN and 18 stacks of chalcogenides, measured by Raman scattering or pump and probe, the mean shear stiffness was 38% off in a change between two of them, and it met the check's bar only without Bi₂Te₃ (Zhao et al., 2014), which had been set aside beforehand. It was too low in every case, and by 26 to 62% in the tellurides, among them MnBi₂Te₄ (Bartram et al., 2022), the only magnet or ternary, and one crystal's softer direction was threefold off (Froehlicher et al., 2017). Against breathing modes the normal stiffness was too low in 17 of 20 crystals, and most of its error is from Bi₂Te₃ and MnBi₂Te₄, whose measurements others contradict. The gap was 0.15 Å wider on average than 26 bulk crystals' (Crystallography Open Database), or 0.08 Å without the four whose outermost atoms are pnictogens. The work of separation missed its bar, and at 0.19 J/m² off in a change did no better than predicting none.", "properties": {"shear stiffness": {"bar": "met", "least_change_taken_as_resolved": "40%"}, "normal stiffness": {"bar": "missed, with an error in a change of 76% on all 20 crystals, against a bar of 28%, and 104% for predicting no change", "least_change_taken_as_resolved": "80%"}, "gap between the layers": {"bar": "missed, with an error in a change of 0.33 Å, against a bar of 0.15, and 0.64 for predicting no change", "least_change_taken_as_resolved": "0.35 Å"}}, "failed": {"work of separation": "an error in a change of 0.19 J/m², against a bar of 0.10 and 0.19 for predicting no change"}}, "caution": "Some of these results are doubtful; see the notes after them.", "start": "The layers began as they lie in a measured crystal, of space group 13 (the Crystallography Open Database's entry 1509505; Lee et al., Materials Research Bulletin, 1986). Their gap began at 2.79 Å. Once relaxed, they were pressed 1.2 Å closer and relaxed again, which led to the same energy, within 0.002 J/m².", "spins": "In one layer as it began, parallel spins gave a lower energy than none, in r²SCAN+rVV10. Each layer of the joint began with 1 of its 2 magnetic atoms reversed. In the relaxed bilayer the magnetic atoms' moments, by Hirshfeld's division, have sizes of 1.76 μB on V. The cell's net moment is 0.00 μB.", "k_mesh": [9, 5], "values": {"normal_stiffness_GPa_per_nm": 48.5, "breathing_mode_per_cm": 35.0, "breathing_mode_share_of_rigid_motion": 0.95, "shear_stiffness_GPa_per_nm": 11.8, "shear_modes_per_cm": [14.9, 19.6], "gap_between_outermost_nuclei_angstrom": 2.857, "nearest_atoms": "S–S", "nearest_distance_angstrom": 3.64, "work_of_separation_J_per_m2": 0.252, "rigid_pull_angstrom_and_J_per_m2": [[-0.36, 0.0528], [-0.18, 0.0108], [0.0, 0.0], [0.18, 0.0073], [0.36, 0.0242], [0.54, 0.0454], [0.72, 0.0676], [0.9, 0.089], [1.08, 0.1086]], "one_layer_as_it_lies_in_the_joint": {"method": "HSE06 without spin–orbit coupling", "band_gap_eV": 1.78}, "bilayer": {"method": "HSE06 without spin–orbit coupling", "band_gap_eV": 1.68}}, "structure_before_relaxing": {"lattice_angstrom": [[5.921, 0.0, 0.0], [0.0, 10.684, 0.0], [0.0, 0.0, 25.92]], "symbols": ["Ag", "S", "S", "S", "V", "P", "S", "S", "Ag", "S", "P", "P", "V", "S", "P", "S", "S", "S", "S", "S", "Ag", "S", "S", "S", "V", "P", "S", "S", "Ag", "S", "P", "P", "V", "S", "P", "S", "S", "S", "S", "S"], "positions_angstrom": [[4.441, 9.983, 9.724], [5.392, 7.779, 11.287], [5.278, 1.105, 11.567], [2.318, 9.579, 11.567], [4.441, 6.198, 9.724], [4.414, 2.707, 10.823], [0.643, 9.579, 7.88], [3.489, 7.779, 8.16], [1.48, 0.701, 9.724], [3.603, 1.105, 7.88], [4.467, 2.707, 8.625], [1.454, 7.977, 10.823], [1.48, 4.486, 9.724], [0.495, 6.194, 8.234], [1.507, 7.977, 8.625], [5.426, 4.49, 11.214], [2.465, 6.194, 11.214], [3.456, 4.49, 8.234], [2.432, 2.905, 11.287], [0.529, 2.905, 8.16], [2.509, 9.983, 16.196], [3.46, 7.779, 17.76], [3.346, 1.105, 18.04], [0.386, 9.579, 18.04], [2.509, 6.198, 16.196], [2.482, 2.707, 17.295], [4.632, 9.579, 14.353], [1.557, 7.779, 14.633], [5.469, 0.701, 16.196], [1.671, 1.105, 14.353], [2.535, 2.707, 15.097], [5.442, 7.977, 17.295], [5.469, 4.486, 16.196], [4.484, 6.194, 14.706], [5.496, 7.977, 15.097], [3.494, 4.49, 17.686], [0.533, 6.194, 17.686], [1.524, 4.49, 14.706], [0.499, 2.905, 17.76], [4.518, 2.905, 14.633]], "layer": [0, 0, 0, 0, 0, 0, 0, 0, 0, 0, 0, 0, 0, 0, 0, 0, 0, 0, 0, 0, 1, 1, 1, 1, 1, 1, 1, 1, 1, 1, 1, 1, 1, 1, 1, 1, 1, 1, 1, 1], "starting_moments_muB": [0.0, 0.0, 0.0, 0.0, 2.0, 0.0, 0.0, 0.0, 0.0, 0.0, 0.0, 0.0, -2.0, 0.0, 0.0, 0.0, 0.0, 0.0, 0.0, 0.0, 0.0, 0.0, 0.0, 0.0, 2.0, 0.0, 0.0, 0.0, 0.0, 0.0, 0.0, 0.0, -2.0, 0.0, 0.0, 0.0, 0.0, 0.0, 0.0, 0.0]}, "structure": {"lattice_angstrom": [[5.9408, 0.0, 0.0], [0.0, 10.6172, 0.0], [0.0, 0.0, 25.92]], "symbols": ["Ag", "S", "S", "S", "V", "P", "S", "S", "Ag", "S", "P", "P", "V", "S", "P", "S", "S", "S", "S", "S", "Ag", "S", "S", "S", "V", "P", "S", "S", "Ag", "S", "P", "P", "V", "S", "P", "S", "S", "S", "S", "S"], "positions_angstrom": [[4.461, 9.936, 9.692], [5.417, 7.765, 11.273], [5.312, 1.072, 11.532], [2.341, 9.545, 11.532], [4.464, 6.195, 9.713], [4.432, 2.676, 10.809], [0.637, 9.519, 7.845], [3.508, 7.762, 8.139], [1.491, 0.681, 9.692], [3.607, 1.098, 7.845], [4.494, 2.685, 8.596], [1.461, 7.941, 10.809], [1.493, 4.422, 9.713], [0.506, 6.143, 8.239], [1.523, 7.933, 8.596], [5.448, 4.465, 11.189], [2.478, 6.152, 11.189], [3.477, 4.475, 8.239], [2.447, 2.853, 11.273], [0.538, 2.855, 8.139], [2.511, 9.936, 16.228], [3.464, 7.762, 17.781], [3.366, 1.098, 18.075], [0.395, 9.519, 18.075], [2.509, 6.195, 16.207], [2.479, 2.685, 17.324], [4.631, 9.545, 14.388], [1.556, 7.765, 14.647], [5.482, 0.681, 16.228], [1.661, 1.072, 14.388], [2.541, 2.676, 15.111], [5.449, 7.933, 17.324], [5.479, 4.422, 16.207], [4.495, 6.152, 14.731], [5.511, 7.941, 15.111], [3.496, 4.475, 17.681], [0.526, 6.143, 17.681], [1.524, 4.465, 14.731], [0.494, 2.855, 17.781], [4.526, 2.853, 14.647]], "layer": [0, 0, 0, 0, 0, 0, 0, 0, 0, 0, 0, 0, 0, 0, 0, 0, 0, 0, 0, 0, 1, 1, 1, 1, 1, 1, 1, 1, 1, 1, 1, 1, 1, 1, 1, 1, 1, 1, 1, 1], "moments_muB": [-0.01, -0.01, 0.0, 0.0, 1.76, -0.01, 0.0, -0.01, 0.01, 0.0, -0.01, 0.01, -1.76, 0.02, 0.01, -0.02, 0.02, -0.02, 0.01, 0.01, -0.01, -0.01, 0.0, 0.0, 1.76, -0.01, 0.0, -0.01, 0.01, 0.0, -0.01, 0.01, -1.76, 0.02, 0.01, -0.02, 0.02, -0.02, 0.01, 0.01]}, "notes_on_the_results": {"warnings": ["The band gaps are those of this static order of the spins, and the bilayer's can depend strongly on the order between its layers. r²SCAN and HSE06 can give ordered moments, and with them a gap, to a crystal that is really a metal."]}, "run_times": ["r²SCAN+rVV10 single points, 2 runs (20 atoms): 19 to 556 s each on 16 vCPUs (AMD EPYC, Intel Xeon).", "r²SCAN+rVV10 relaxation of the lattice in the DFT code, 2 runs (40 atoms): 500 to 1,656 s each on 32 vCPUs (Intel Xeon).", "r²SCAN+rVV10 relaxation, 3 runs (20 to 40 atoms): 122 to 175 s each on 32 vCPUs (AMD EPYC, Intel Xeon).", "r²SCAN+rVV10 single points, 77 runs (40 atoms): 41 to 312 s each on 32 vCPUs (AMD EPYC, Intel Xeon).", "r²SCAN+rVV10 and HSE06 band edges (20 atoms): 141 s on 32 vCPUs (AMD EPYC).", "r²SCAN+rVV10 and HSE06 band edges (40 atoms): 270 s on 60 vCPUs (AMD EPYC)."]}